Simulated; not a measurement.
{"property": "core-level binding energies and their shifts (XPS)", "surface": "Si(100)-(2×1), with one H on each dimer atom", "species": "NO (nitric oxide), after a reaction on the surface. Its N is bonded to 2 Si of the surface. It has gone into one of the slab's bonds. Within the slab 1 Si–Si bond opened.", "structure_from": "r²SCAN+rVV10 in our DFT code relaxed it, after a search with a learned potential. That search was for the whole adsorbate and met this product on the way, so other products may lie lower, and the barrier to it wasn't calculated. In that functional it lies at -1.43 eV from the clean slab and the free adsorbate.", "series": ["Core levels of the products of the adsorption of light diatomic gases on Si(100)-(2×1), with one H on each dimer atom, changing the molecule", "Core levels of the products of the adsorption of NO on H-ended (100) faces, changing the semiconductor", "Core levels of the products of the adsorption of NO on H-ended Si, changing the face", "Core levels of the products of the adsorption of NO on the metals, nitrides and oxides that meet in selective deposition, changing the surface", "Core levels of the products of the adsorption of NO on Si(100), changing how the surface is ended"], "slab": "The slab was cut from the bulk crystal, with 7 atomic layers and an H-capped back. The lowest 2 layers and their H are held. Here its cell has 56 Si, 24 H, N and O in all, on 1.18 nm², which makes 0.85 of the added species per nm². This is the flat monohydride, whereas a wafer that was last cleaned in HF is rougher and richer in H.", "definition": "A binding energy is the energy that takes one electron out of that atom's core shell, with the other electrons relaxed and the nuclei held, as in the main line of an X-ray photoelectron spectrum (XPS). It counts from the clean face's vacuum level, with the substrate's own lines held where they are on the clean face, as spectra are aligned in practice. A measured spectrum counts from the sample's Fermi level, and so lies several eV lower, so it's the distances between the lines here, the substrate's included, that compare with one. A shift is this line less the other, so that a positive one is a higher binding energy. Its initial-state part is the change in the depth of the shell's Kohn–Sham level without a hole, and its final-state part is the rest, which is negative where the hole is better screened. Satellites, multiplets and vibrations are left out.", "method": "Plane-wave PAW DFT in VASP 6.6.1, in r²SCAN, HSE06 and PBEsol, all on that one structure, with a cutoff of 450 eV, real-space projectors, Gaussian smearing of 0.05 eV, a shifted 2×2 mesh, and the Coulomb kernel cut off across the vacuum. The PAW files are Si_GW, H, N_GW and O. Each energy is the difference of two self-consistent total energies, with and without the hole (ΔSCF). The hole is spherical and has no spin, and the rest of the core is frozen. The runs are spin-polarised, with the total moment held at 1 μB. The electron leaves the slab. Our own classical correction turns the thin slab, with a hole in every cell, into a thick solid with one hole. It treats the hole as a charge in a layered dielectric (after Komsa and Pasquarello, Phys. Rev. Lett. 110, 095505, 2013), whose permittivity is the slab's own answer to a field in r²SCAN. With a hole the bands' fillings are held, with few or no empty bands, so VASP's warnings of too few bands and of their order are expected. The energy is minimised until a step gains under 3 meV, or for at most 21 steps (twice, if those still gain over 30), in PBEsol from the ground state's orbitals, and then in each other functional from the last one's. That aims at the state which grows out of the ground state, though where the hole pulls an empty level down, electrons can drift into it. HSE06 took one point of that mesh, plus r²SCAN's change from there to the whole mesh. Charges are Bader's, from critic2, and count the hole's own. They're only a rough guide to a shift, since a hole makes its atom's basin swell, and the border between two atoms of one element moves easily. So a species' gain of Bader electrons overstates what the hole draws from the slab, most of all where its atom is bonded to the surface. A bond here is a distance within about 0.4 Å of the sum of two covalent radii.", "scale": "The calculation gives only differences, so each functional is made to match one measured line of each element, which no shift depends on: N 1s at 405.52 eV in NH3 gas (as given by Jana and Herbert, 2023); O 1s at 539.9 eV in H2O gas (as given by Ozaki et al., 2016); Si 2p3/2 at 107.1 eV in SiH4 gas (our estimate from the 107.3 eV that Ozaki et al., 2016 give for Si 2p, which we take for the doublet's centre).", "known_errors": "Our lab check was on bare and ended faces of Si, Ge, diamond and SiC, small organic molecules on Si and Ge, and bare III–V faces. r²SCAN missed 31 measured shifts between two lines of one element in one sample by 0.12 eV on average, or 25% of their mean size (HSE06 by 0.12 eV and PBEsol by 0.14 eV), and by 0.6 at most, and had the right sign in 24 of the 25 of 0.2 eV or more. It missed 6 distances between lines of unlike elements by 0.17 eV on average, or 0.06% (HSE06 by 0.16 eV and PBEsol by 0.24 eV), and by 0.3 at most. In a change of those from one species or surface to another it missed by 0.23 eV, or 25% of the changes' mean size. That met our own marks. It had no case like this one, with such a species on this sort of substrate, so these values' errors may be larger. On the molecules by which we chose the PAW files, r²SCAN's shifts differed on average from those of all-electron PySCF, whose whole core relaxes, by 0.04 eV for N (1%; 8 molecules; 0.02 eV in the final-state part alone), 0.03 eV for O (2%; 8 molecules; 0.05 eV in the final-state part alone) and 0.18 eV for Si (7%; 6 molecules; 0.11 eV in the final-state part alone). In tests on a few insulators and semiconductors, a line moved by 0.03 eV on average and 0.16 at most with the holes twice as far apart, at the same coverage (21 holes, in PBEsol); by 0.03 eV on average and 0.10 at most with a thicker slab (9 holes, in PBEsol); by 0.01 eV on average and 0.08 at most with a finer k-mesh (15 holes, in PBEsol); by 0.03 eV on average and 0.13 at most with a cutoff of 600 eV and exact projectors (9 holes, in r²SCAN). No shift of a surface species from a free molecule was checked against measurements, and such a one also has the error of the face's vacuum level. The lines are for this coverage, and include the field of the species in the other cells. In three PBEsol tests outside metals, a quarter of the coverage moved a line by 0.14 to 0.37 eV, or 14 to 27% of the species' change to the vacuum level. A line also depends on its structure: bonds 0.02 Å shorter moved one molecule's Hf 4f by 0.22 eV.", "substrate": {"about": "Its own lines are of a hole on one atom near the clean slab's middle, which is only 4 Å under its outermost atoms, moved by their initial-state shifts to the mean of that element's atoms there.", "binding_energy_eV": {"Si 2p3/2": {"r²SCAN": 103.85, "HSE06": 103.91, "PBEsol": 103.99}}, "standard_deviation_of_those_atoms'_levels_in_r²SCAN_eV": {"Si": 0.17}, "electronic_permittivity_in_the_slab's_middle_in_r²SCAN": 11.3, "change_of_the_vacuum_level_from_the_clean_face's_in_r²SCAN_eV": 0.36}, "lines": [{"line": "N 1s", "atom": "N1", "which_is": "N in NO, bonded to O, and to 2 Si of the surface", "atoms_like_it_with_itself": 1, "bond_lengths_ang": {"O": [1.31], "surface Si": [1.8, 1.8]}, "height_over_the_clean_face's_outermost_heavy_atom_ang": 0.8, "doubt": "Its energy was slow to settle, probably as electrons drifted into a level that the hole pulls down. So every functional's value may include some or all of that transfer, and a measured line may be split, or lie higher. ", "binding_energy_eV": {"r²SCAN": 403.82, "HSE06": 403.99, "PBEsol": 403.84}, "shifts": [{"from": "free NH3's N bonded to 3 H", "eV": {"r²SCAN": -1.7, "HSE06": -1.53, "PBEsol": -1.68}, "initial-state_part_in_r²SCAN_eV": 2.68, "final-state_part_in_r²SCAN_eV": -4.38}], "in_r²SCAN": {"bader_charge_without_and_with_the_hole_e": [-1.06, -1.01], "species'_gain_of_bader_electrons_with_the_hole": 0.67, "moment_without_and_with_the_hole_muB": [0.26, 0.1], "correction_for_the_hole's_images_already_included_eV": 2.29}}, {"line": "O 1s", "atom": "O2", "which_is": "O in NO, bonded to N", "atoms_like_it_with_itself": 1, "bond_lengths_ang": {"N": [1.31]}, "height_over_the_clean_face's_outermost_heavy_atom_ang": 1.7, "rerun": "One of its first runs failed, stalled or didn't settle. So r²SCAN and HSE06 were run again from r²SCAN's own ground state, and those are the values here. PBEsol's correction for the images takes the new dipole too. At first r²SCAN gave 534.86 eV.", "doubt": "Its energy was slow to settle, probably as electrons drifted into a level that the hole pulls down. So every functional's value may include some or all of that transfer, and a measured line may be split, or lie higher. The atom has a moment, so its measured line is split by the hole's spin, and this is only about the mean of those parts.", "binding_energy_eV": {"r²SCAN": 534.87, "HSE06": 534.96, "PBEsol": 534.83}, "shifts": [{"from": "free H2O's O bonded to 2 H", "eV": {"r²SCAN": -5.03, "HSE06": -4.94, "PBEsol": -5.07}, "initial-state_part_in_r²SCAN_eV": 0.5, "final-state_part_in_r²SCAN_eV": -5.53}], "in_r²SCAN": {"bader_charge_without_and_with_the_hole_e": [-0.51, -0.41], "species'_gain_of_bader_electrons_with_the_hole": 0.8, "moment_without_and_with_the_hole_muB": [0.42, 0.04], "correction_for_the_hole's_images_already_included_eV": 2.3}}, {"line": "Si 2p3/2", "atom": "Si3", "which_is": "surface Si bonded to H and 2 Si, and to N of the species", "atoms_like_it_with_itself": 2, "bond_lengths_ang": {"H": [1.49], "Si": [2.35, 2.35], "species N": [1.8]}, "height_over_the_clean_face's_outermost_heavy_atom_ang": 0.1, "binding_energy_eV": {"r²SCAN": 104.7, "HSE06": 104.75, "PBEsol": 104.71}, "shifts": [{"from": "the substrate's own line", "eV": {"r²SCAN": 0.85, "HSE06": 0.84, "PBEsol": 0.72}, "initial-state_part_in_r²SCAN_eV": 0.33, "final-state_part_in_r²SCAN_eV": 0.52}], "in_r²SCAN": {"bader_charge_without_and_with_the_hole_e": [1.3, 0.3], "correction_for_the_hole's_images_already_included_eV": 2.34}}], "agreement_of_the_functionals": {"shifts_whose_sign_they_agree_on": 3, "shifts_whose_sign_they_disagree_on": 0, "their_mean_span": "0.14 eV, or 6% of the shifts' mean size"}, "clean_face's_top_atoms'_binding_energies_in_r²SCAN_eV": ["Si bonded to H and 3 Si, 0.0 Å deep: 104.12", "Si bonded to 4 Si, 1.2 Å deep: 103.87"], "structure": {"about": "In Å, with z along the outward normal. The atoms with lines are numbered, and the rest of the species and the slab's nearest atoms follow.", "cell_ang": [[10.872, 0.0, 0.0], [0.0, 10.872, 0.0], [0.0, 0.0, 21.0]], "atoms": ["N1 0.00 0.00 0.00", "O2 0.67 0.67 0.91", "Si3 1.02 -1.32 -0.70", "H 1.65 -1.97 0.48", "Si -1.32 1.02 -0.70", "Si -0.23 -2.82 -2.00", "Si 2.54 -0.10 -2.01", "H -1.97 1.65 0.48", "Si -0.10 2.54 -2.01", "H 1.33 3.82 0.63", "H 3.82 1.33 0.63", "Si 1.70 3.41 -0.75", "Si 3.41 1.70 -0.75", "Si -2.82 -0.23 -2.00"]}, "run_times": ["the ground state of a slab in VASP, in PBEsol and then r²SCAN, with its answer to a field (82 atoms): 820 s on 16 vCPUs (Intel Xeon).", "the ground state of a slab in VASP, in PBEsol and then r²SCAN and then HSE06 (82 atoms): 863 s on 16 vCPUs (AMD EPYC).", "a core hole of a slab in VASP, in PBEsol and then r²SCAN, 3 runs (82 atoms): 339 to 498 s each on 16 vCPUs (AMD EPYC, Intel Xeon).", "a core hole of a slab in VASP, in PBEsol and then r²SCAN and then HSE06, 3 runs (82 atoms): 686 to 875 s each on 16 vCPUs (AMD EPYC, Intel Xeon).", "a core hole of a slab in VASP, in r²SCAN (82 atoms): 414 s on 16 vCPUs (AMD EPYC).", "a core hole of a slab in VASP, in r²SCAN and then HSE06 (82 atoms): 505 s on 16 vCPUs (AMD EPYC)."]}